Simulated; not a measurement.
{"formula": "InCrVF6", "space_group": "P312", "property": "band gap and magnetic moments under pressure", "method": {"name": "r²SCAN+U (U = 1 eV on Cr and 1 eV on V), from cells of slightly less and more volume with the shape and atoms relaxed, at 0 K", "program": "dft", "known_error": "In our tests of r²SCAN on nine mostly stiff crystals without moments, the gap's dE/d ln V was on average 1.0 eV from the measured one and its dE/dP 7 meV per GPa, though a soft crystal's error per GPa can be many times that, and those tests say nothing of a magnet's slopes."}, "notes": ["The remaining notes are on the crystal's structure and ground state.", "In our tests on five chlorides and bromides, the gap in r²SCAN with a U was up to 1.5 eV too narrow. We have tested no fluoride, whose gap may be several eV too narrow.", "r²SCAN+U can choose the wrong magnetic order, or give one to a crystal that really has none."], "caution": "Some of these results are doubtful; see the notes after them.", "values": {"gap_slope_with_pressure_meV_per_GPa": -8.6, "gap_slope_with_log_volume_eV": 0.32, "least_direct_gap_slope_with_log_volume_eV": -0.19, "log_moment_slope_with_log_volume": 0.01, "hydrostatic_bulk_modulus_GPa": 36.9}, "structure": {"cell": {"a": 5.359, "c": 5.927}, "sites": [["In", "1a", 0, 0, 0], ["Cr", "1d", "1/3", "2/3", 0.5], ["V", "1f", "2/3", "1/3", 0.5], ["F", "6l", 0.0229, 0.3783, 0.3214]], "relaxed_in": "r²SCAN+U (U = 1 eV on Cr and 1 eV on V)", "starting_structure": "a calculated one from the Alexandria database"}, "ground_state": {"method": "r²SCAN+U", "program": "dft", "energy_above_hull_meV_per_atom": 43, "band_gap_eV": 1.27, "magnetic_order": "ferromagnetic", "kind_of_order_is_decided_in_this_method": false}, "notes_on_the_results": {"notes": ["With 2% less and more volume (steps of 0.02 in ln V), and the shape and atoms relaxed, in the same magnetic order, the pressure changes by +0.78 and −0.70 GPa, which is a bulk modulus of 36.9 GPa. Each 1% of volume changes a by 0.15% and c by 0.70%.", "The r²SCAN+U gap changes by −7 meV when squeezed and by +6 meV when stretched, so dE/d ln V is 0.32 eV and dE/dP is −8.6 meV per GPa.", "The least direct gap changes by +4 meV when squeezed and by −4 meV when stretched, so its dE/d ln V is −0.19 eV and its dE/dP is 5.1 meV per GPa.", "The integral of the spin density's size, which is 0.68 μB per atom, changes by −0.01% when squeezed and by +0.02% when stretched, so d ln m/d ln V is 0.01. The net moment doesn't change.", "A slope of under 1 eV in the volume is within the method's error, so even its sign is unsure.", "The remaining notes are on the crystal's structure and ground state.", "The magnetic order is undecided, since the lowest states are too close to rank with confidence.", "The gap depends on the order: in r²SCAN+U and on the same k-points, another state, with opposed spins and no net moment, has a gap that is 0.16 eV wider."]}, "run_times": {"this_property": ["r²SCAN+U relaxation in a fixed cell, 5 runs (9 atoms, 7×7×7 k-mesh, spin-polarised): from 13 s to 23 s (both of those: 1 step) on 16 vCPUs, summing to 88 s.", "r²SCAN+U single point with band energies, 3 runs (9 atoms, 7×7×7 k-mesh, bands at 45 k-points, spin-polarised): 10 to 26 s each on 16 vCPUs, summing to 49 s.", "Together these used 37 vCPU-minutes."]}}